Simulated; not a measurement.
{"formula": "ErPt3", "space_group": "Pm-3m", "property": "optical response and colour of a metal", "method": {"name": "r²SCAN", "program": "our DFT code", "known_error": "In our tests on 21 metals, its reflectance near 633 nm missed the measured one by 4 percentage points in the median, but by 19 to 28 in copper, TiN and AuAl₂, and in an earlier test by 38 in VN."}, "notes": ["The spectrum is that of independent particles, without local fields or spin–orbit coupling. The free electrons' damping isn't calculated, but taken as 0.1 eV. The transitions between bands are smeared by 0.1 eV, and their lifetimes, which would smooth peaks and dips, are left out.", "A reflectance is a flat surface's at normal incidence, and the colour is that of its mirror reflection in daylight. They and ε are means over polarisations. The film is free-standing and has that mean ε, and the sunlight is AM1.5G. The sphere is far smaller than the wavelength, and a value for a range is a mean over photon energy. The dip is the lowest clear local minimum from 390 to 750 nm, and its place is only rough.", "The 4f electrons of Er are held in the core, so every transition from or to them is missing.", "The lowest plasmon is taken as the first energy at which ε₁ rises through zero with an ε₂ under 2, or under 5 if that zero is sharp. The strongest peak of energy loss can lie far higher. Over 8 eV ε₁ often grazes zero, so the plasmon can be many eV wide, and another zero could have counted. Its energy hasn't been tested against measurement.", "The remaining notes are on the crystal's structure and ground state.", "Er is calculated as trivalent, with its 4f electrons held in the core, so their moment and levels are left out. Its PAW file is pslibrary's, regenerated with an added f projector that was set by agreement with VASP.", "The ground state's values with spin–orbit coupling are our DFT code's without it, plus the changes that VASP finds in r²SCAN, since our DFT code can't add it with our PAW files that hold 4f electrons in the core."], "values": {"unscreened_plasma_energy_of_free_electrons_eV": 5.08, "lowest_plasmon_eV": 10.33, "interband_onset_eV": null, "reflectance_percent": {"450 nm": 65, "550 nm": 56, "633 nm": 45, "650 nm": 45}, "permittivity_at_633_nm": {"ε1": 17, "ε2": 15}, "dip_in_reflectance": {"wavelength_nm": 740, "reflectance_percent": 44}, "interband_ε2": {"0.5 eV": 12, "0.75 eV": 17, "1 eV": 13, "1.25 eV": 16, "1.5 eV": 20, "2 eV": 16, "3 eV": 20, "5 eV": 12}, "colour_CIELAB": {"L*": 79, "a*": -4, "b*": -9, "C*": 10}, "sunlight_absorbed_by_an_opaque_piece_percent": 45, "daylight_through_a_10_nm_film_percent": 14, "absorption_of_a_small_sphere_in_water_um2_per_um3": {"400 to 700 nm": 7.6, "700 to 1350 nm": 5.9}, "mean_interband_ε2_from_800_to_2500_nm": 17}, "structure": {"cell": {"a": 4.066}, "sites": [["Er", "1a", 0, 0, 0], ["Pt", "3c", 0, 0.5, 0.5]], "relaxed_in": "r²SCAN", "starting_structure": "a measured one from the Crystallography Open Database"}, "ground_state": {"method": "r²SCAN", "program": "our DFT code", "energy_above_hull_meV_per_atom": 0, "magnetic_order_without_4f_moments": "none"}, "notes_on_the_results": {"notes": ["The mean ε₁ first rises through zero at 1.01 eV, but with an ε₂ of 16 that is too damped to count as a plasmon. The lowest zero that is sharp, or has little loss, is the plasmon at 10.33 eV.", "Up to 8 eV, the mean ε₂ of the transitions between bands has local peaks of 25 at 1.4 eV, 39 at 2.5 eV and 12 at 4.9 eV. It is already over 1 at 0.3 eV, the lowest energy that is looked at, so no onset is given. A clear window, in which it stays under 1 just above the plasmon, is looked for only where the plasmon lies under 5 eV.", "Between 0.5 and 5 eV, a small sphere of it in water absorbs with its most prominent peak at 4.35 eV, where its cross-section for each volume is 50 μm² per μm³ and ε is −1.0 + 8.7i. The sphere's plasmon needs ε₁ near −3.5 and a small ε₂."]}, "run_times": {"this_property": ["Our DFT code, r²SCAN single point with independent-particle optics (4 atoms, 864 k-points, 41 empty bands): 2.1 min on 4 vCPUs (AMD EPYC)."]}}